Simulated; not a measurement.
{"material": "amorphous Zn₇₉Sn₂₁ oxide", "nominal_atomic_percent": {"O": 54.75, "Sn": 9.5, "Zn": 35.75}, "how_its_cells_were_made": "The learned potential PET-MAD-S 1.6 cooled 6 melts of about 100 atoms (starting temperature 2900 to 3400 K) at 63 to 220 K/ps, with its pressure corrected to DFT's, to 45% of their starting temperature, and then to 300 K in a few ps. VASP, in r²SCAN+rVV10 without spin, then relaxed each glass's atoms and volume at 0 K. Springs kept the hot anions from pairing. So fast a quench leaves more disorder than a real glass has, and the composition may really crystallise or unmix.", "cell": "Number 1 of 6. One cell's values scatter about the glass's.", "atoms_in_the_cell": {"O": 53, "Sn": 9, "Zn": 35}, "structure": {"method": "A learned potential's quench, last relaxed in r²SCAN+rVV10 by our DFT code.", "cubic_cell_side_angstrom": 10.484, "positions_angstrom": {"O": [[6.33, 9.66, 5.82], [2.7, 5.91, 4.32], [0.78, 0.31, 2.14], [0.51, 8.14, 4.24], [3.91, 2.65, 3.19], [5.89, 2.79, 0.84], [3.34, 4.76, 0.42], [5.03, 10.28, 0.22], [9.61, 0.59, 6.92], [3.78, 7.09, 7.71], [10.02, 0.56, 9.86], [5.54, 6.78, 5.66], [4.72, 7.07, 10.44], [3.49, 0.07, 2.66], [0.92, 6.1, 6.67], [2.63, 7.66, 1.73], [2.65, 4.22, 8.06], [7.03, 3.46, 3.64], [9.35, 5.64, 8.87], [7.47, 5.41, 0.64], [7.74, 5.11, 6.41], [4.22, 1.18, 5.74], [3.18, 1.73, 0.37], [1.29, 0.58, 4.83], [5.49, 8.52, 2.82], [10.43, 8.2, 1.02], [10.12, 3.43, 7.13], [4.75, 2.06, 8.33], [8.58, 10.28, 3.82], [10.1, 5.47, 1.3], [1.83, 3.1, 5.4], [9.53, 2.55, 4.31], [7.91, 7.29, 3.18], [2.22, 9.63, 9.82], [9.95, 5.23, 4.2], [7.7, 8.8, 0.76], [1.4, 9.17, 7.25], [5.2, 5.46, 2.84], [1.26, 2.95, 2.19], [1.71, 6.41, 9.38], [7.09, 0.23, 8.54], [2.22, 1.28, 7.79], [6.91, 7.7, 8.48], [7.95, 3.06, 9.16], [5.53, 4.92, 8.65], [0.45, 3.59, 9.84], [3.41, 8.73, 5.0], [6.14, 0.84, 3.15], [4.44, 9.84, 7.86], [6.96, 2.14, 6.25], [4.6, 3.91, 5.75], [8.99, 2.86, 1.47], [8.96, 7.96, 6.16]], "Sn": [[3.59, 0.53, 9.31], [0.14, 1.98, 5.84], [3.32, 2.76, 6.83], [4.82, 1.37, 1.69], [3.69, 5.67, 9.16], [5.83, 0.69, 7.06], [2.18, 1.51, 3.25], [0.66, 4.9, 8.22], [9.05, 4.28, 10.43]], "Zn": [[3.97, 6.13, 1.6], [8.1, 3.43, 7.25], [3.56, 6.88, 5.79], [5.59, 8.16, 7.08], [9.33, 7.06, 4.38], [8.35, 4.29, 4.75], [8.65, 1.28, 8.65], [1.16, 5.01, 5.09], [0.43, 7.93, 6.24], [6.48, 6.39, 9.82], [6.1, 6.91, 3.82], [2.77, 10.14, 6.18], [0.67, 0.08, 8.34], [6.49, 4.26, 1.97], [10.44, 9.86, 3.66], [2.1, 3.36, 0.43], [9.35, 9.49, 0.19], [4.9, 9.81, 4.18], [5.82, 5.13, 6.64], [5.66, 2.43, 4.64], [2.32, 7.81, 3.64], [4.46, 8.65, 1.21], [5.95, 3.17, 9.47], [8.31, 9.77, 5.77], [10.18, 4.0, 2.72], [2.36, 8.13, 8.56], [8.01, 1.7, 3.33], [6.58, 9.29, 9.72], [1.62, 9.34, 1.16], [8.34, 6.7, 7.5], [10.42, 1.66, 1.0], [8.73, 6.96, 1.46], [3.93, 4.47, 3.93], [7.32, 9.24, 2.69], [1.06, 6.62, 0.72]]}}, "density": {"method": "The volume that VASP's r²SCAN+rVV10 gave after the learned potential's quench.", "known_error": "It was 4% from the measured density (root mean square) in 45 oxide glasses and dense films.", "g_per_cm3": 6.06}, "thermal_conductivity": {"method": "Calculated by the harmonic theory of Allen and Feldman, in r²SCAN+rVV10 without spin, by our plane-wave PAW DFT code. That relaxed the cell's atoms again at its volume, to 0.003 eV/Å, and found its force constants by perturbation theory, at 500 eV and Γ. They were interpolated to 4×4×4 wavevectors, with the long-ranged forces of the Born charges. A mode's diffusivity sums its couplings to the others by the heat flux, and we gave that sum's delta function a Gaussian's standard deviation of 0.98 meV, which is four spacings of the lower half of the modes. The modes have Bose–Einstein statistics, and the structure is frozen at every temperature. Anharmonicity, the long free paths of sound waves, any electrons' heat and a film's interfaces are left out.", "known_error": "It usually reads low, and it failed its check on films. For about 55 bulk oxide glasses at room temperature, it gave a median 0.8 of the measured value, and 0.65 to 1.1 for eight in ten. About a quarter of those were measured as diffusivities, which we multiplied by our own heat capacities. For 19 oxide and nitride films the median was 0.8 too, but that range was 0.5 to 1.6, and it predicted the changes between one laboratory's films no better than assuming none. In–Zn and In–Ga–Zn oxides read 0.45 to 0.75, and no oxide of Hf or Zr could be checked. Other temperatures are nearly unchecked, and the cold values can be much lower still, as Si₃N₄'s was at 100 K.", "cautions": ["Some of these results are doubtful; see the notes after them."], "at_300_k_w_per_m_k": 0.837, "along_x_y_and_z_at_300_k_w_per_m_k": [0.819, 0.855, 0.836], "by_temperature_w_per_m_k": {"100 K": 0.496, "150 K": 0.636, "200 K": 0.73, "250 K": 0.793, "300 K": 0.837, "400 K": 0.889, "500 K": 0.917, "600 K": 0.933}, "notes_on_the_results": {"cautions": ["In this cell, the Bragg reflections are near or over our limit for a glass, so there may be some crystalline order."]}}, "dielectric_response": {"method": "Perturbation theory in r²SCAN+rVV10 by our DFT code, on a shifted 2×2×2 mesh, with the ions' part from the harmonic modes at Γ. One soft mode can dominate that part in a cell.", "known_error": "These weren't themselves checked against measurements. In 356 oxide cells both constants were a median 2% above those of a method in VASP, whose static constant erred by about 25% against measured oxides. That one was 1.6 to 1.8 times too high for five of nine films with much La or Zr, and only 0.4 to 0.6 of the four highest measured constants, those of Nb₂O₅, SrTa₂O₆, LaLuO₃ and a bismuth borate.", "electronic_dielectric_constant": 4.3, "static_dielectric_constant": 14.5, "mean_born_charges_e": {"O": -2.09, "Sn": 3.91, "Zn": 2.16}}, "notes_on_the_results": {"remarks": ["2 of the 6 melts showed Bragg peaks at first, and ended amorphous only when cooled again, faster."]}, "run_times": ["r²SCAN+rVV10 relaxation, perturbation theory with a field and Allen–Feldman sums in our DFT code (97 atoms): 486 s on 16 vCPUs (AMD EPYC)."]}